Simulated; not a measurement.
{"formula": "CaAs", "space_group": "P-62m", "property": "Seebeck coefficient against doping and temperature", "of": {"carriers": "holes"}, "method": {"name": "Boltzmann equation at a constant relaxation time, on r²SCAN's bands with spin–orbit coupling and without rVV10", "program": "The DFT code and BoltzTraP2 26.3.1", "known_error": "In our tests on six undoped semimetals at 300 K, it had the wrong sign in four, and missed the measured coefficients by 9 to 177 μV/K. In later tests with the DFT code on ScAs and WSi₂, whose bands overlap by over 1 eV, it had the right signs, and missed their small coefficients by up to 7 μV/K. In our tests on 18 doped crystals with gaps under 1 eV in r²SCAN, it missed 76 measured coefficients by 24 μV/K in the median, and nine in ten by under 100."}, "notes": ["BoltzTraP2 interpolated the bands from 272 k-points that symmetry leaves distinct, and misses further points near the edges by about 1 meV.", "The undoped values hang on the gap, and the coefficient above all on the assumption that electrons and holes have the same relaxation time.", "Each mass is that of one parabolic band with as many holes and the same conductivity or Seebeck coefficient. Those are of the holes alone, and count the undoped crystal's own among them.", "The values without an axis are for grains of all orientations side by side.", "While one sign of carrier conducts, the coefficient depends on how the relaxation time changes with energy, and not on its length. The second set of values has scattering in proportion to the density of states, which in doped crystals missed measurements by more, nearly always falling short, and sometimes had the wrong sign.", "Doping only moves the Fermi level in the static crystal's bands, which is crude at 10²¹ per cm³. Phonon drag and polarons are left out, and whether the crystal can be so doped or so heated isn't calculated."], "caution": "Some of these results are doubtful; see the notes after them.", "values": {"net_doping_per_cm3": [1e+18, 1e+19, 1e+20, 1e+21], "seebeck_coefficient_microvolt_per_K": {"300 K": [-129, -45, 75, 30], "600 K": [-141, -119, 82, 57], "900 K": [-140, -131, -11, 79]}, "seebeck_coefficient_with_scattering_by_density_of_states_microvolt_per_K": {"300 K": [-47, -1, 28, 11], "600 K": [-53, -41, 32, 19], "900 K": [-65, -60, -9, 24]}, "seebeck_coefficient_by_axis_microvolt_per_K": {"a": {"300 K": [140, 150, 76, 30], "600 K": [166, 169, 140, 56], "900 K": [188, 188, 175, 75]}, "c": {"300 K": [-200, -144, 75, 29], "600 K": [-211, -200, 24, 58], "900 K": [-210, -206, -115, 82]}}, "conductivity_over_relaxation_time_1e18_per_ohm_m_s": {"300 K": [1.7, 1.5, 5.0, 37], "600 K": [5.2, 4.9, 5.6, 37], "900 K": [10, 10, 8.8, 35]}, "conductivity_over_relaxation_time_by_axis_1e18_per_ohm_m_s": {"a": {"300 K": [0.52, 0.73, 4.2, 31], "600 K": [1.5, 1.6, 4.2, 30], "900 K": [2.7, 2.9, 4.8, 29]}, "c": {"300 K": [3.9, 2.9, 6.7, 50], "600 K": [13, 11, 8.4, 49], "900 K": [26, 24, 17, 48]}}, "undoped_seebeck_coefficient_microvolt_per_K": {"300 K": -136, "600 K": -143, "900 K": -142}, "undoped_seebeck_coefficient_with_scattering_by_density_of_states_microvolt_per_K": {"300 K": -52, "600 K": -55, "900 K": -65}, "undoped_seebeck_coefficient_by_axis_microvolt_per_K": {"a": {"300 K": 137, "600 K": 165, "900 K": 188}, "c": {"300 K": -203, "600 K": -212, "900 K": -210}}, "undoped_conductivity_over_relaxation_time_1e18_per_ohm_m_s": {"300 K": 1.7, "600 K": 5.2, "900 K": 10}, "undoped_conductivity_over_relaxation_time_by_axis_1e18_per_ohm_m_s": {"a": {"300 K": 0.5, "600 K": 1.4, "900 K": 2.7}, "c": {"300 K": 4.1, "600 K": 13, "900 K": 26}}, "undoped_carriers_of_each_sign_per_cm3": {"300 K": 8.7e+18, "600 K": 2.9e+19, "900 K": 6.3e+19}, "fermi_level_below_the_valence_band_top_eV": {"300 K": [0.01, 0.03, 0.14, 0.45], "600 K": [0.02, 0.03, 0.12, 0.44], "900 K": [0.03, 0.04, 0.11, 0.43]}, "conductivity_mass_in_electron_masses": {"300 K": [0.51, 0.51, 0.56, 0.76], "600 K": [0.56, 0.56, 0.59, 0.77], "900 K": [0.62, 0.62, 0.64, 0.8]}, "seebeck_mass_in_electron_masses": {"300 K": [0.49, 0.49, 0.57, 1.0], "600 K": [0.58, 0.58, 0.65, 0.96], "900 K": [0.69, 0.69, 0.73, 0.93]}, "highest_power_factor_over_relaxation_time_1e10_W_per_m_K2_s": {"300 K": 3.6, "600 K": 13, "900 K": 23}, "doping_at_that_power_factor_per_cm3": {"300 K": 3e+20, "600 K": 5e+20, "900 K": 8e+20}, "seebeck_coefficient_at_that_power_factor_microvolt_per_K": {"300 K": 52, "600 K": 76, "900 K": 89}, "with_a_coefficient_of_at_least_100_microvolt_per_K": {"highest_power_factor_over_relaxation_time_1e10_W_per_m_K2_s": {"600 K": 11, "900 K": 21}, "doping_at_that_power_factor_per_cm3": {"600 K": 2e+20, "900 K": 5e+20}, "seebeck_coefficient_at_that_power_factor_microvolt_per_K": {"600 K": 100, "900 K": 100}}, "gap_of_these_bands_eV": 0.0}, "structure": {"cell": {"a": 7.831, "c": 5.884}, "sites": [["Ca", "3f", 0.3156, 0, 0], ["Ca", "3g", 0.6496, 0, 0.5], ["As", "2e", 0, 0, 0.2879], ["As", "4h", "1/3", "2/3", 0.2171]], "relaxed_in": "r²SCAN+rVV10", "starting_structure": "a measured one from the Crystallography Open Database"}, "ground_state": {"method": "r²SCAN+rVV10", "program": "dft", "energy_above_hull_meV_per_atom": 0, "magnetic_order": "none"}, "notes_on_the_results": {"notes": ["The undoped crystal's own electrons and holes change the coefficient by 10 μV/K or more up to 10¹⁹ per cm³ at 300 K, up to 10²⁰ at 600 K and up to 10²⁰ at 900 K, and the second set's often at heavier doping and lower temperature too. Those values, of which some even have their sign reversed, hang on the gap, and on giving electrons and holes the same relaxation time. r²SCAN can close a real gap. HSE06 gives these bands a gap of 0.27 eV.", "The bands have next to no gap or overlap, against a gap of 0.09 eV without spin–orbit coupling. A narrow gap or an overlap can change much with the method, and these results with it.", "Within 0.3 eV of their top, the valence bands have maxima at Γ (one valley) and at Γ (one valley, 0.18 eV lower).", "The highest power factor is sought among the dopings of 10¹⁷ to 10²¹ per cm³ that give the coefficient the carriers' own sign, and leave the Fermi level within 0.5 eV of the gap. At 300, 600 and 900 K its coefficient is under 100 μV/K in size, so the carriers' own conduction of heat would leave a poor thermoelectric.", "The remaining notes are on the crystal's structure and ground state.", "Learned potentials relaxed some other structures of this formula and put them higher, and DFT didn't calculate them, so one may still be lower.", "In r²SCAN+rVV10, a gap as narrow as this crystal's is often half the real one, or less."]}, "run_times": {"this_property": ["r²SCAN single point, 2 runs (12 atoms): 14 s (36 k-points) and 25 s (441 k-points) on 4 vCPUs (AMD EPYC).", "r²SCAN single point with band energies (12 atoms, 96 k-points, bands at 65 k-points): 18 s on 16 vCPUs (AMD EPYC).", "r²SCAN single point with band energies, 2 runs (12 atoms, 96 k-points): 14 s (bands at 6 k-points) and 22 s (bands at 12 k-points) on 4 vCPUs (AMD EPYC).", "r²SCAN+SOC single point with band energies, 4 runs (12 atoms, 80 k-points): from 31 s (bands at 20 k-points) to 95 s (bands at 115 k-points) on 16 vCPUs (AMD EPYC), summing to 4.8 min.", "BoltzTraP2, band interpolation and Boltzmann transport (12 atoms, 16 bands, 272 irreducible k-points): 12 s on 4 vCPUs (AMD EPYC).", "BoltzTraP2, band interpolation and search for valleys (12 atoms, 16 bands, 272 irreducible k-points): 10 s on 4 vCPUs (AMD EPYC).", "Together these used 88 vCPU-minutes."]}}